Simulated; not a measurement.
{"formula": "SrFe3Cl12", "space_group": "R3c", "property": "Mössbauer parameters", "of": {"nucleus": "57Fe"}, "method": {"name": "r²SCAN+rVV10", "program": "dft", "known_error": ""}, "notes": ["The parameters are for atoms at rest. Velocities are for the γ ray of 14.41 keV. They are calculated without the U, on the structure and in the magnetic order that r²SCAN+U+rVV10 gave. The splitting has the sign of eQVzz, for the excited level's tabulated quadrupole moment Q of +160 mb (Stone, IAEA, INDC(NDS)-0833, 2021).", "The isomer shift is against α-iron, at room temperature, from the density at the nucleus by a straight line that is fitted to the measured shifts of 37 sites. It puts iron(III) oxides about 0.1 mm/s too high, and high-spin iron(II) salts as much too low. A negative field opposes the moment. The field isn't given as a value for a crystal with a gap, or with O, S, F, Cl or Br, since in high-spin iron(III) salts the functional gives only about 55% of the measured one, and in high-spin iron(II) salts the orbital and dipolar parts, which are left out, can cancel most of it.", "The gradients are those of the magnetic state, whose order, uneven filling of the orbitals or slight distortion can give a site a gradient or an asymmetry that the structure's symmetry forbids.", "The remaining notes are on the crystal's structure and ground state.", "r²SCAN+U+rVV10 can choose the wrong magnetic order, or give one to a crystal that really has none."], "caution": "The crystal's structure or ground state is in some doubt; see the notes after the results.", "structure": {"cell": {"a": 10.383, "c": 32.782}, "sites": [["Sr", "6a", 0, 0, 0], ["Fe", "18b", 0.0163, 0.3703, 0.2786], ["Cl", "18b", 0.0166, 0.4861, 0.3349], ["Cl", "18b", 0.0804, 0.5502, 0.9524], ["Cl", "18b", 0.0928, 0.5358, 0.2287], ["Cl", "18b", 0.1031, 0.5561, 0.5999]], "relaxed_in": "r²SCAN+U+rVV10 (U = 2.5 eV on Fe)", "starting_structure": "a calculated one from the Alexandria database"}, "values": {"sites": {"Fe": {"isomer_shift_mm_per_s": 0.24, "quadrupole_splitting_mm_per_s": -0.42, "Vzz_1e21_V_per_m2": -2.45, "asymmetry": 0.44, "Vzz_axis": "at right angles to c (towards a neighbouring Cl)", "contact_hyperfine_field_T": null, "spin_moment_in_atomic_sphere_μB": 3.65}}}, "ground_state": {"method": "r²SCAN+U+rVV10", "program": "dft", "energy_above_hull_meV_per_atom": 121, "magnetic_order": "ferromagnetic", "kind_of_order_is_decided_in_this_method": false}, "notes_on_the_results": {"notes": ["At Fe the calculation gives a contact hyperfine field of −17.3 T.", "By Löwdin's projections, Fe's d orbitals hold 6.08 electrons, and dxy + dx²−y² − (dxz + dyz)/2 − dz² is −0.04, with z along the axis of Vzz. These counts move charge from anions to cations, so they compare only between sites with like neighbours, and to about 0.03 electron. A positive imbalance makes Vzz more positive, but uneven p orbitals, which aren't counted, often outweigh it.", "The remaining notes are on the crystal's structure and ground state.", "The magnetic order is undecided, since the lowest states are too close to rank with confidence.", "The electrons with a U may settle in several states, and this is the lowest that a search found in this cell.", "The ground state's Fermi level lies about 0.1 eV below a gap of about 2.4 eV, with 2 holes between them for every 32 atoms.", "The crystal comes out as a metal with its U, which suits insulators: a U favours moments, and an order of charges or orbitals that would open a gap can be missed."]}, "run_times": {"this_property": ["r²SCAN+rVV10 single point, 3 runs (32 atoms, spin-polarised): from 1.7 min (16 k-points) to 4.3 min (108 k-points) on 16 vCPUs (Intel Xeon), summing to 9.3 min.", "r²SCAN+rVV10 single point with electric field gradients, 2 runs (32 atoms, spin-polarised): 2.0 min (100 k-points) and 2.4 min (4×4×4 k-mesh) on 16 vCPUs.", "Together these used 3.7 vCPU-hours."]}}